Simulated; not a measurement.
{"formula": "Rb4Ge(P2Se6)2", "space_group": "Pca2_1", "property": "the band gap in LAK, TASK, mTASK or HLE17, semilocal stand-ins for a hybrid", "method": {"name": "a meta-GGA made for gaps, starting from the crystal as relaxed in r²SCAN+rVV10", "program": "VASP 6.6.1", "settings": {"functional": "TASK"}, "run_in": "TASK", "in_general": "Each meta-GGA is self-consistent on the ground state's structure and magnetic order, without spin–orbit coupling. Against measured gaps, our mean signed errors for s–p semiconductors and for insulators over 4.5 eV were: TASK +0.1 and −0.5 eV, mTASK +0.4 and +0.5, LAK −0.2 and −2.4, HLE17 −0.3 and −1.7, and r²SCAN −0.6 and −2.5. All were low for oxides with empty d shells, and TASK averaged −0.7 in oxides and fluorides. VASP gives the levels, and our own scripts find the band edges. Any check in GPAW calls Libxc through a wrapper of our own for LAK and HLE17, and makes some of its PAW files afresh."}, "values": {"band_gap_in_TASK_in_eV": 2.14, "excess_of_the_least_direct_gap_over_the_band_gap_in_TASK_in_eV": 0}, "structure": {"cell": {"a": 14.108, "b": 7.304, "c": 24.288}, "sites": [["Rb", "4a", 0.0272, 0.2055, 0], ["Rb", "4a", 0.1218, 0.3158, 0.4004], ["Rb", "4a", 0.1632, 0.6947, 0.1292], ["Rb", "4a", 0.1789, 0.6843, 0.7735], ["Ge", "4a", 0.0829, 0.1524, 0.6938], ["P", "4a", 0.0486, 0.7529, 0.3063], ["P", "4a", 0.0981, 0.1924, 0.8422], ["P", "4a", 0.1094, 0.3597, 0.5617], ["P", "4a", 0.2139, 0.1284, 0.5757], ["Se", "4a", 0.0153, 0.7312, 0.0193], ["Se", "4a", 0.0547, 0.9685, 0.237], ["Se", "4a", 0.0598, 0.4866, 0.2687], ["Se", "4a", 0.0701, 0.4455, 0.6505], ["Se", "4a", 0.0951, 0.9327, 0.8819], ["Se", "4a", 0.1164, 0.9285, 0.6259], ["Se", "4a", 0.1347, 0.4289, 0.8898], ["Se", "4a", 0.1489, 0.8207, 0.3684], ["Se", "4a", 0.1721, 0.2138, 0.1284], ["Se", "4a", 0.1872, 0.5803, 0.5251], ["Se", "4a", 0.1975, 0.1891, 0.7648], ["Se", "4a", 0.246, 0.0159, 0.4974]], "relaxed_in": "r²SCAN+rVV10", "starting_structure": "a measured one from the Crystallography Open Database"}, "notes_on_the_results": {"notes": ["Band gap in TASK, by VASP, on the structure that r²SCAN+rVV10 gave: 2.14 eV, direct, at a point near k = (0, 0.1, 0). Here k is in the reciprocal axes of the conventional cell.", "Band gap in r²SCAN+rVV10 itself, by our DFT code in the ground state: 1.68 eV, direct, at a point near k = (0, 0.25, 0)."]}, "run_times": {"this_calculation": ["VASP, TASK ground state and band-edge search (84 atoms, 6 k-points): 2.9 h on 60 vCPUs (AMD EPYC)."]}}